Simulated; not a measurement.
{"formula": "Co3Ir", "space_group": "I4/mmm", "property": "orbital make-up of the electronic states", "method": {"name": "r²SCAN, with Löwdin's projections of the states", "program": "our DFT code", "known_error": "In our tests on 61 crystals, our DFT code and VASP agreed within 0.05 eV on a centre and 1 point on a share nine times in ten, but another choice of orbitals often changes a share by 10 to 60% of itself, and typically moves a centre by 0.1 eV, or by 0.3 for an early metal's d and 0.7 for a metal's p."}, "notes": ["Our DFT code projects the states on free atoms' orbitals, made orthogonal by Löwdin's method, and our own script averages over energy, so counts and shares are approximate.", "A shell's centre is the mean energy of the middle 80% of its filled states, over all its element's atoms, and its marks are the means around their 10% and 90% points. Its count includes its share of the bonds, so a formally empty shell has one too.", "Energies are from the Fermi level, and states are counted down to −12 eV. A shell may have gaps between its marks, so its centre is a mean and needn't be a level. Weight in a distant band can pull a mark far out, and the centre too.", "Densities of states are of both spins, and are converged to about 5%, except beside narrow peaks and in dips. Those at the Fermi level are averaged over about 0.1 eV, so beside a steep edge they take in its tail.", "The rest of the states lies in shells that aren't named, such as most elements' outer s, or in no orbital, as between the atoms. Most metals' empty p shells aren't projected on, so their neighbours' counts and shares take in part of that weight.", "These states are calculated without spin–orbit coupling, which would split Ir 5d.", "The remaining notes are on the crystal's structure and ground state.", "r²SCAN puts the magnetic metals Cr, Fe and Co too low in energy beside many of their compounds, so one that has been made can seem unstable, most of all where that element is among its competing phases.", "The magnetic orders were compared without spin–orbit coupling, which is strong on Ir, and can change which is lowest.", "r²SCAN can give a metal moments that are too large, or that the real one lacks, and can choose the wrong order."], "caution": "The crystal's structure or ground state is in some doubt; see the notes after the results.", "values": {"filled_shells": {"Co 3d": {"electrons_per_atom": 7.7, "centre_eV": -2.99, "lower_mark_eV": -5.3, "upper_mark_eV": -0.9}, "Ir 5d": {"electrons_per_atom": 8.1, "centre_eV": -3.51, "lower_mark_eV": -5.8, "upper_mark_eV": -0.9}}, "states_at_the_fermi_level_per_eV_per_atom": 0.73, "mean_states_per_eV_per_atom_in_ranges_from_the_fermi_level": {"−1.5 to 0 eV": 1.15, "−0.3 to 0 eV": 0.72, "0 to 0.3 eV": 0.86, "0 to 1.5 eV": 1.12}, "shares_at_the_fermi_level_percent": {"Co 3d": 71, "Ir 5d": 18, "the rest": 11}, "states_at_the_fermi_level_per_eV_per_atom_of_its_element": {"Co 3d": 0.69, "Ir 5d": 0.53}}, "structure": {"cell": {"a": 3.649, "c": 7.231}, "sites": [["Co", "2a", 0, 0, 0], ["Co", "4d", 0, 0.5, 0.25], ["Ir", "2b", 0, 0, 0.5]], "relaxed_in": "r²SCAN", "starting_structure": "a calculated one from the Alexandria database"}, "ground_state": {"method": "r²SCAN", "program": "our DFT code", "energy_above_hull_meV_per_atom": 27, "magnetic_order": "ferromagnetic"}, "notes_on_the_results": {"notes": ["Within 1.5 eV of the Fermi level the density of states, per eV and atom and averaged over about 0.1 eV, is highest (2.06) at −1.15 eV. It stays above half of that from −2.63 to −0.73 eV, which reaches beyond those 1.5 eV. Within 1.5 eV of the Fermi level it is lowest (0.72) at −0.05 eV.", "The remaining notes are on the crystal's structure and ground state.", "Another structure of this formula, one built by analogy with a form of Mn₃Ir, in space group P6_3/mmc, lies 11 meV per atom below the crystal."]}, "run_times": {"this_property": ["Our DFT code, r²SCAN single point with density of states (4 atoms, 11×11×11 k-mesh, 20×20×20 k-mesh for the density of states, spin-polarised): 21 s on 16 vCPUs (AMD EPYC)."]}}